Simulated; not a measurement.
{"property": "formation energy and charge levels of a defect in a 2D semiconductor or insulator", "host": "monolayer PtSe₂ (1T)", "formula": "PtSe2", "defect": "an adatom of Br", "symbol": "Br_ad", "series": ["Adatoms on monolayer PtSe₂, with what is put in changing", "Monolayers with Br as an adatom, with the host changing"], "method": "Plane-wave PAW DFT in our DFT code, on a free-standing monolayer that repeats only in its plane, with no symmetry and no vibrations. r²SCAN+rVV10 made 81 rough relaxations in a cell of 36 sites at one k-point, from different sites, remade bonds, random moves and net spins, and from the lowest neutral shapes among 120 relaxations in a learned potential. The search had no starts from the learned potential PET-MAD. In 3,051 other cases its starts gave a neutral form over 0.1 eV (4% of a typical gap) below the other first starts' in 1.0%, and such a form of another defect in 2.4%. That test covered only neutral states. r²SCAN+rVV10 relaxed the lowest few at each charge in the main cell of 75 sites at Γ, and HSE06, which has no dispersion here, relaxed the lowest few of those, and each charge's shape at the next. r²SCAN+rVV10 also tried HSE06's lowest. rev-vdW-DF2 relaxed only r²SCAN+rVV10's lowest, or failing that HSE06's. Each of these three functionals has its own lattice, which is held. Forces were brought under 0.025 eV/Å. The charges from −2 to +2 were tried. The screened hybrid is a single point on HSE06's structure. It is r²SCAN with a share of exact exchange that follows the sheet's calculated screening, from 6% at short range to 100% at long range. Spin–orbit coupling is only in the values that name it, which are single points with any moment along the normal. Each listed charge's lowest state in the main cell was tested by our DFT code's search for lower electronic states. A charged cell is corrected to a lone defect by our own form of the dielectric-slab correction (after Komsa and others, Phys. Rev. X 4, 031044), with r²SCAN+rVV10's static polarisabilities and the far atoms' potentials.", "lab_check_and_known_error": "This kind missed its lab check for levels, sites and ionisation energies, and passed it for the type of doping. The levels were measured by tunnelling in Mo and W dichalcogenides on substrates, while these sheets are free, and are themselves uncertain by 0.1 to 0.35 eV. With spin–orbit shifts added, HSE06's one-electron levels missed 21 measured depths by 0.30 eV on average (14% of the gap, against a mark of 10%), mostly by being shallower, and ordered 87% of clearly different pairs rightly. Its charge transition levels missed 12 by 0.29 eV (15%), the screened hybrid's by 0.27 (14%), and both ordered only 55% rightly. HSE06 had the measured type of doping in 24 of 26 cases, and the site, shape or spin in 10 of 14, some of them measured on thicker crystals, and two hosts' ionisation energies missed by 3% on average. Before doubtful measurements were set aside those were 25 of 29, 10 of 15 and, for three hosts, 6%. No formation energy was checked against a measurement. In r²SCAN+rVV10, and mostly in Mo and W dichalcogenides, a cell about twice as large moved formation energies and levels by 0.02 eV on average (under 1% of the mean energy or gap), though a shallow carrier's can move by 0.2. In that functional VASP repeated 49 formation energies to 0.02 eV on average (0.7% of their mean size), and 99 levels to under 0.01 eV (0.3% of the gap). In 59 cases from across this kind, a search with three times the starts found an HSE06 state that was over 0.1 eV lower (4% of a typical gap) at 10 of 195 charges, by up to 0.85 eV, though at none in a Mo or W dichalcogenide.", "definitions": "A defect counts as named while its guests stay near their sites and no other atom leaves its own by most of a bond. Other defects of the same atoms, such as swaps, weren't searched in full. Charge transition levels are thermodynamic, between the lowest shapes and spins found at each charge, and include the weakly screened energy of charging a sheet in vacuum. Of the band gaps, only the screened hybrid's and G₀W₀'s have that energy too, so a level just beyond another method's edge (a negative depth) can be inside a free sheet's gap. The screened hybrid's depths can be a few tenths of an eV too large, as its gap is mostly wider than G₀W₀'s and lacks spin–orbit coupling. A substrate or a dielectric would narrow the gap, and make donors and acceptors shallower. A carrier spreads over the cell if its mean weight on the outer half of the atoms is over 60% of that on all. A charge that is only such a carrier isn't counted, and a method that doesn't hold a charge has no value for its levels. A defect that is positive at mid-gap acts as a donor, and one that is negative as an acceptor, while a neutral one may still be a deep trap. There two charges are given where a level lies within 0.1 eV, and a neutral defect's spread carrier counts as given up. The screening length is 2π times the in-plane polarisability. One-electron levels are Kohn–Sham eigenvalues above that method's valence band, aligned by the far atoms with no charge correction. They're among the ten bands on either side of the last filled one, less those that spread over the cell. Without spin or spin–orbit coupling each holds two electrons. HSE06's solid reservoirs have r²SCAN+rVV10's cells, which are scaled to its own minimum unless they hold layers, chains or molecules. In a limit that is rich in one of the host's elements, the monolayer sets the other's, and no further compound is considered. A method in which the monolayer is unstable against its elements has no such limits. Heights count from the bent sheet, and nearest atoms are in Å from the defect's middle, with z along the normal. Moments are Hirshfeld's. A small v is a vacancy.", "notes": ["HSE06 suits metals poorly, so its formation energies that rest on metallic Pt are less sure, though the levels don't rest on that. In HSE06, r²SCAN+rVV10 and rev-vdW-DF2 that metal has a cohesion of about 4.9, 6.1 and 5.9 eV an atom.", "At the charge +2, r²SCAN+rVV10 didn't hold a further hole at the defect.", "At the charge -2, r²SCAN+rVV10 didn't hold a further electron at the defect."], "host_values": {"lattice_constants_Å": {"HSE06": [3.692], "r²SCAN+rVV10": [3.684], "rev-vdW-DF2": [3.719]}, "bonds_in_HSE06_Å": {"Pt–Se": [2.5]}, "band_gap_eV": {"HSE06": 1.98, "screened hybrid": 2.47, "r²SCAN+rVV10": 1.57, "rev-vdW-DF2": 1.3, "r²SCAN+rVV10 with spin–orbit coupling": 1.4, "G₀W₀ from r²SCAN, on HSE06's structure": 2.35}, "valence_band_from_the_vacuum_eV": {"HSE06": -6.13, "screened hybrid": -6.44, "r²SCAN+rVV10": -5.95, "rev-vdW-DF2": -5.86, "r²SCAN+rVV10 with spin–orbit coupling": -5.75}, "static_screening_length_in_r²SCAN+rVV10_Å": 45.9, "formation_energy_eV_per_formula_unit": {"HSE06": -1.55, "r²SCAN+rVV10": -1.06, "rev-vdW-DF2": -0.88}}, "formation_energy_when_neutral_eV": {"from solid Br (Cmce)": {"HSE06": 0.41, "r²SCAN+rVV10": 0.37, "rev-vdW-DF2": 0.31}}, "energy_released_as_the_free_neutral_atom_joins_the_sheet_eV": {"HSE06": 0.76, "r²SCAN+rVV10": 1.11, "rev-vdW-DF2": 1.24}, "charge_with_the_Fermi_level_at_mid_gap": {"HSE06": "0", "screened hybrid": "0", "r²SCAN+rVV10": "0", "rev-vdW-DF2": "0"}, "charges_stable_within_the_gap": {"HSE06": [1, 0, -1], "screened hybrid": [1, 0, -1]}, "charge_transition_levels": [{"transition": "(+1/0)", "from_the_vacuum_eV": {"HSE06": -5.54, "screened hybrid": -5.63, "r²SCAN+rVV10": -5.64, "rev-vdW-DF2": -5.65, "r²SCAN+rVV10 with spin–orbit coupling": -5.63}, "above_the_valence_band_eV": {"HSE06": 0.59, "screened hybrid": 0.81, "r²SCAN+rVV10": 0.31, "rev-vdW-DF2": 0.21, "r²SCAN+rVV10 with spin–orbit coupling": 0.12}, "below_the_conduction_band_eV": {"HSE06": 1.39, "screened hybrid": 1.67, "r²SCAN+rVV10": 1.26, "rev-vdW-DF2": 1.09, "r²SCAN+rVV10 with spin–orbit coupling": 1.28}}, {"transition": "(0/-1)", "from_the_vacuum_eV": {"HSE06": -4.93, "screened hybrid": -4.99, "r²SCAN+rVV10": -5.0, "rev-vdW-DF2": -5.08, "r²SCAN+rVV10 with spin–orbit coupling": -4.99}, "above_the_valence_band_eV": {"HSE06": 1.2, "screened hybrid": 1.45, "r²SCAN+rVV10": 0.95, "rev-vdW-DF2": 0.78, "r²SCAN+rVV10 with spin–orbit coupling": 0.76}, "below_the_conduction_band_eV": {"HSE06": 0.78, "screened hybrid": 1.02, "r²SCAN+rVV10": 0.63, "rev-vdW-DF2": 0.53, "r²SCAN+rVV10 with spin–orbit coupling": 0.63}}], "agreement_of_the_methods": "HSE06, r²SCAN+rVV10 and rev-vdW-DF2 agree on the sign of the formation energy from the elements, and span 0.10 eV, or 24% of the largest. HSE06, screened hybrid, r²SCAN+rVV10 and rev-vdW-DF2 agree on its charge at mid-gap. From the vacuum, the 4 functionals' (+1/0) levels span 0.11 eV, or 6% of HSE06's gap. From the vacuum, the 4 functionals' (0/-1) levels span 0.15 eV, or 8% of HSE06's gap.", "states": [{"charge": 1, "method": "HSE06", "net_spin_μB": 0, "structure": "One Br lies 2.20 Å beyond the sheet's outer plane of atoms, in line with a site of Se along the normal, with 1 Se at 2.32 Å.", "Bader_charges_e": ["Br -0.14"], "one_electron_levels_in_the_gap_eV": {"HSE06": ["1.37: empty, 53% on Se, 30% on Pt, 17% on Br"], "r²SCAN+rVV10 with spin–orbit coupling": ["0.73 (×2): empty"]}, "charge_correction_eV": 0.77, "nearest_atoms": ["Br 0.00 0.00 3.53", "Se 0.00 -0.01 1.21", "Pt -1.89 1.08 0.06", "Pt 1.89 1.08 0.06", "Pt 0.00 -2.19 0.06"]}, {"charge": 0, "method": "HSE06", "net_spin_μB": 1, "structure": "One Br lies 2.32 Å beyond the sheet's outer plane of atoms, leaning from its nearest atom, with 1 Se at 2.56 Å.", "largest_moments_μB": ["Br 0.35", "Se 0.20", "Pt 0.14", "Se 0.13"], "Bader_charges_e": ["Br -0.31"], "one_electron_levels_in_the_gap_eV": {"HSE06": ["0.38: up, filled, 60% on Se, 21% on Br, 19% on Pt", "1.31: down, empty, 49% on Se, 26% on Br, 25% on Pt"], "r²SCAN+rVV10 with spin–orbit coupling": ["0.19: filled", "0.68: empty"]}, "nearest_atoms": ["Br 0.00 0.00 3.65", "Se 0.00 -1.12 1.35", "Se -1.87 2.07 1.34", "Se 1.87 2.07 1.34", "Pt -1.85 -0.07 0.06", "Pt 1.85 -0.07 0.06"]}, {"charge": -1, "method": "HSE06", "net_spin_μB": 0, "structure": "One Br lies 2.26 Å beyond the sheet's outer plane of atoms, in line with a site of Se on the sheet's far side along the normal, with 3 Se at 3.09 (×2) and 3.11 Å.", "Bader_charges_e": ["Br -0.58"], "one_electron_levels_in_the_gap_eV": {"HSE06": ["0.22 (×2): filled, 50% on Se, 40% on Br, 11% on Pt", "0.30: filled, 52% on Se, 32% on Br, 16% on Pt"], "r²SCAN+rVV10 with spin–orbit coupling": ["0.01 (×2): filled", "0.18 (×4): filled"]}, "charge_correction_eV": 0.92, "nearest_atoms": ["Br 0.00 0.00 3.60", "Se 1.85 1.08 1.37", "Se -0.02 -2.16 1.37", "Se -1.88 1.08 1.37", "Pt 1.83 -1.07 0.06", "Pt -0.02 2.13 0.06", "Pt -1.86 -1.07 0.07"]}], "run_times": ["r²SCAN+rVV10 single point in our DFT code (36 atoms): 16 s on 4 vCPUs (AMD EPYC).", "r²SCAN+rVV10 rough relaxations of the search, up to eight in turn, in our DFT code, 17 runs (37 atoms): 77 to 8,762 s each on 4 vCPUs (AMD EPYC 9755).", "relaxations with a learned potential, and not DFT (37 atoms): 7 s on one shared H100.", "r²SCAN+rVV10 single point in our DFT code, 5 runs (75 to 76 atoms): 33 to 178 s each on 16 vCPUs (AMD EPYC, AMD EPYC 9755).", "r²SCAN+rVV10 relaxation in our DFT code, 9 runs (76 atoms): 87 to 3,532 s each on 16 vCPUs (AMD EPYC 9755, Intel Xeon Platinum 8488C).", "HSE06 single point in our DFT code (75 atoms): 15 s on one H200.", "HSE06 relaxation in our DFT code, 7 runs (76 atoms): 13 to 23 s each on one H100.", "HSE06 search for a lower electronic state in our DFT code, 3 runs (76 atoms): 32 to 50 s each on one H100.", "r²SCAN+rVV10 search for a lower electronic state in our DFT code, 3 runs (76 atoms): 383 to 394 s each on 16 vCPUs (AMD EPYC 9755).", "screened hybrid single point in our DFT code (75 atoms): 23 s on one H200.", "screened hybrid single point with a search for a lower electronic state in our DFT code, 3 runs (76 atoms): 38 to 78 s each on one H100.", "rev-vdW-DF2 single point in our DFT code (75 atoms): 21 s on 16 vCPUs (AMD EPYC).", "rev-vdW-DF2 relaxation with a search for a lower electronic state in our DFT code, 3 runs (76 atoms): 75 to 214 s each on 16 vCPUs (AMD EPYC 9755, Intel Xeon Platinum 8488C).", "r²SCAN+rVV10 spin–orbit single point in our DFT code (75 atoms): 12 s on one H100.", "r²SCAN+rVV10 spin–orbit single point with a search for a lower electronic state in our DFT code, 3 runs (76 atoms): 18 to 28 s each on one H100."]}